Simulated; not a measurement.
{"formula": "Ba2MnTiS6", "space_group": "R-3m", "property": "band gap and magnetic moments under pressure", "method": {"name": "r²SCAN, from cells of slightly less and more volume with the shape and atoms relaxed, at 0 K", "program": "dft", "known_error": "In our tests of r²SCAN on nine mostly stiff crystals without moments, the gap's dE/d ln V was on average 1.0 eV from the measured one and its dE/dP 7 meV per GPa, though a soft crystal's error per GPa can be many times that, and those tests say nothing of a magnet's slopes."}, "notes": ["The remaining notes are on the crystal's structure and ground state.", "r²SCAN can choose the wrong magnetic order, or give one to a crystal that really has none."], "caution": "Some of these results are doubtful; see the notes after them.", "values": {"gap_slope_with_pressure_meV_per_GPa": null, "gap_slope_with_log_volume_eV": null, "least_direct_gap_slope_with_log_volume_eV": null, "log_moment_slope_with_log_volume": null, "hydrostatic_bulk_modulus_GPa": null}, "structure": {"cell": {"a": 6.772, "c": 33.907}, "sites": [["Ba", "6c", 0, 0, 0.1223], ["Ba", "6c", 0, 0, 0.2955], ["Mn", "3a", 0, 0, 0], ["Mn", "3b", 0, 0, 0.5], ["Ti", "6c", 0, 0, 0.4142], ["S", "18h", 0.1602, 0.8398, 0.4586], ["S", "18h", 0.1633, 0.8367, 0.0406]], "relaxed_in": "r²SCAN", "starting_structure": "a calculated one from the Alexandria database"}, "ground_state": {"method": "r²SCAN", "program": "dft", "energy_above_hull_meV_per_atom": 55, "band_gap_eV": 0.06, "magnetic_order": "antiferromagnetic"}, "notes_on_the_results": {"notes": ["Under pressure the cell has a strain that costs next to nothing, so no slope is given.", "Its elastic constants didn't settle whether the structure is mechanically stable, and these results are for it with its symmetry kept.", "The remaining notes are on the crystal's structure and ground state.", "Calculated moments can open a gap as narrow as this crystal's in one that is really a metal, as r²SCAN's do in TaSe₂, though a real gap may also be wider."]}, "run_times": {"this_property": ["r²SCAN relaxation in a fixed cell, 5 runs (40 atoms, 120 k-points, spin-polarised): from 3.6 min (5 steps) to 9.1 min (10 steps) on 16 vCPUs (AMD EPYC), summing to 26 min."]}}